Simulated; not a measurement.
{"formula": "Mn(SO4)2", "space_group": "C2/m", "property": "surface energy and band edges", "of": {"face": "(1 0 0)", "termination": "O, with S at 1.40 Å, O at 1.69 Å and 2 O at 2.16 Å beneath it as cut"}, "method": {"name": "r²SCAN+U+rVV10 (U = 1.7 eV on Mn) on a slab, with HSE06 for the band edges that are marked so", "program": "dft", "known_error": "Magnets with a gap are untested, and on ten faces of other crystals ionisation energies were on average 0.8 eV too low in r²SCAN and 0.4 eV off in HSE06, and up to 1.7 and 1.1 too low. No slab in those tests had a U."}, "notes": ["The slab was started in the crystal's magnetic order, and no other was tried at the face.", "Layers, chains or molecules can stay where the learned potential left them, with forces under the limit, so the outer atoms' moves are unsure.", "The moments are sizes, for each element's outermost atoms, however deep those lie. Each is within a sphere whose radius is about 0.4 of its atom's shortest bond, so a change in that bond at the face changes the value by that alone.", "The cut isn't flat, but goes round some atoms.", "The cut breaks no bond between nearest neighbours.", "With a U, the d or f electrons at a face may have several states, and no other was sought.", "The slab is bare and stoichiometric. A learned potential (PET-OMat) chose its cut and starting positions, from which r²SCAN+U+rVV10 relaxed it, with its middle held. A reconstruction may have been missed.", "The remaining notes are on the crystal's structure and ground state.", "In our tests on oxides, the gap in r²SCAN with a U missed measured ones by 0.5 eV on average, and was about as often too wide as too narrow.", "r²SCAN+U+rVV10 can choose the wrong magnetic order, or give one to a crystal that really has none."], "caution": "The crystal's structure or ground state is in some doubt; see the notes after the results.", "values": {"surface_energy_J_per_m2": 0.16, "ionisation_energy_eV": 9.69, "electron_affinity_eV": 7.7, "ionisation_energy_hse06_eV": 10.59, "electron_affinity_hse06_eV": 7.48, "gap_at_face_eV": 1.99, "tensile_surface_stress_averaged_over_directions_N_per_m": 0.1, "outer_atoms_move_out_from_slab_middle_A": {"O": 0.03}, "moment_within_spheres_of_topmost_atoms_μB": {"Mn": 2.74}, "their_moment_within_spheres_in_the_crystal_μB": {"Mn": 2.75}}, "structure": {"cell": {"a": 9.196, "b": 6.656, "c": 4.486, "beta": 98.91}, "sites": [["Mn", "2a", 0, 0, 0], ["S", "4i", 0.1954, 0, 0.6547], ["O", "4i", 0.1641, 0, 0.3171], ["O", "4i", 0.3498, 0, 0.7463], ["O", "8j", 0.1126, 0.1724, 0.777]], "relaxed_in": "r²SCAN+U+rVV10 (U = 1.7 eV on Mn)", "starting_structure": "a calculated one from the Alexandria database", "slab": {"atoms": 110, "thickness_A": 22.7, "surface_cell": {"a": 6.66, "b": 8.97, "gamma": 90.0}}}, "ground_state": {"method": "r²SCAN+U+rVV10", "program": "dft", "energy_above_hull_meV_per_atom": 63, "magnetic_order": "antiferromagnetic"}, "notes_on_the_results": {"notes": ["The remaining notes are on the crystal's structure and ground state.", "The crystal's relaxation moved far from the starting structure."]}, "run_times": {"this_property": ["The learned potential PET-OMat, first guess at the structure, which DFT may not use (22 atoms): 13 s on 4 vCPUs (AMD EPYC).", "The learned potential PET-OMat, screening and relaxations of candidate slabs, 4 runs: from 3.1 min (at most 96 atoms, 1 face) to 8.2 min (at most 96 atoms, 10 faces) on 16 vCPUs, summing to 19 min.", "r²SCAN+U+rVV10 relaxation in a fixed cell, 6 runs (spin-polarised, cell with vacuum): from 74 s (44 atoms, 6 k-points, 8 steps) to 97 s (110 atoms, 6 k-points, 2 steps) on 16 vCPUs (Intel Xeon), summing to 8.6 min.", "r²SCAN+U+rVV10 single point, 12 runs (spin-polarised): from 13 s (22 atoms, 72 k-points) to 3.1 min (132 atoms, 9 k-points, cell with vacuum) on 16 vCPUs (Intel Xeon), summing to 13 min.", "r²SCAN+U+rVV10 single point with band energies, 4 runs (spin-polarised): from 9 s (22 atoms, 30 k-points, bands at 1 k-point) to 4.4 min (110 atoms, 12 k-points, bands at 16 k-points, cell with vacuum) on 16 vCPUs, summing to 9.6 min.", "HSE06 single point with band energies (22 atoms, 30 k-points, bands at 5 k-points, spin-polarised): 80 s on 16 vCPUs (Intel Xeon).", "HSE06 single point, 3 runs (spin-polarised, cell with vacuum): from 3.5 min (66 atoms, 4 k-points) to 7.3 min (88 atoms, 4 k-points) on 16 vCPUs (Intel Xeon), summing to 14 min.", "Together these used 18 vCPU-hours.", "These runs were for 3 cuts of its faces together."]}}